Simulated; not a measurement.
{"formula": "Ag4Te2S", "space_group": "C2/m", "property": "optical response and colour of a metal", "method": {"name": "r²SCAN", "program": "dft", "known_error": "In our tests on 21 metals, its reflectance near 633 nm missed the measured one by 4 percentage points in the median, but by 19 to 28 in copper, TiN and AuAl₂, and in an earlier test by 38 in VN."}, "notes": ["The spectrum is that of independent particles, without local fields or spin–orbit coupling. The free electrons' damping isn't calculated, but taken as 0.1 eV. The transitions between bands are smeared by 0.1 eV, and their lifetimes, which would smooth peaks and dips, are left out.", "A reflectance is a flat surface's at normal incidence, and the colour is that of its mirror reflection in daylight. They and ε are means over polarisations. The film is free-standing and has that mean ε, and the sunlight is AM1.5G. The sphere is far smaller than the wavelength, and a value for a range is a mean over photon energy. The dip is the lowest clear local minimum from 390 to 750 nm, and its place is only rough.", "r²SCAN puts the filled d bands of Ag too high, so any transitions from them begin too low, in a true metal by some tenths of an eV.", "The lowest plasmon is taken as the first energy at which ε₁ rises through zero with an ε₂ under 2, or under 5 if that zero is sharp. The strongest peak of energy loss can lie far higher. Over 8 eV ε₁ often grazes zero, so the plasmon can be many eV wide, and another zero could have counted. Its energy hasn't been tested against measurement.", "The remaining notes are on the crystal's structure and ground state.", "r²SCAN puts Cu's and Ag's filled d levels too high, so such a compound's gap is typically 0.6 to 1.1 eV too narrow, and can close."], "values": {"unscreened_plasma_energy_of_free_electrons_eV": 1.88, "least_unscreened_plasma_energy_over_polarisations_eV": 1.14, "polarisation_of_plasmon_and_onset": "in the direction in which the crystal conducts best", "lowest_plasmon_eV": 12.06, "interband_onset_eV": null, "reflectance_percent": {"450 nm": 36, "550 nm": 39, "633 nm": 39, "650 nm": 38}, "permittivity_at_633_nm": {"ε1": 7.7, "ε2": 12}, "dip_in_reflectance": {"wavelength_nm": 420, "reflectance_percent": 33}, "interband_ε2": {"0.5 eV": 11, "0.75 eV": 5.1, "1 eV": 5.9, "1.25 eV": 7.5, "1.5 eV": 11, "2 eV": 11, "3 eV": 8.1, "5 eV": 8.1}, "colour_CIELAB": {"L*": 69, "a*": -1, "b*": 4, "C*": 4}, "sunlight_absorbed_by_an_opaque_piece_percent": 63, "daylight_through_a_10_nm_film_percent": 42, "width_of_hyperbolic_range_eV": 0.0, "absorption_of_a_small_sphere_in_water_um2_per_um3": {"400 to 700 nm": 11, "700 to 1350 nm": 3.6}, "mean_interband_ε2_from_800_to_2500_nm": 7.2}, "structure": {"cell": {"a": 12.354, "b": 4.41, "c": 7.19, "beta": 123.67}, "sites": [["Ag", "4i", 0.1596, 0, 0.876], ["Ag", "4i", 0.3627, 0, 0.7986], ["Te", "4i", 0.3609, 0, 0.3931], ["S", "2a", 0, 0, 0]], "relaxed_in": "r²SCAN", "starting_structure": "a calculated one from the Alexandria database"}, "ground_state": {"method": "r²SCAN", "program": "dft", "energy_above_hull_meV_per_atom": 47, "magnetic_order": "none"}, "notes_on_the_results": {"notes": ["The free electrons' plasma energy is 1.88 eV (2.2 nearly perpendicular to the bc plane, 2.1 along b and 1.1 at 4° from c). The plasmon is given for light polarised in the direction in which the crystal conducts best. That polarisation's ε₁ first rises through zero at 0.55 eV, but with an ε₂ of 17 that is too damped to count as a plasmon. The lowest zero that is sharp, or has little loss, is the plasmon at 12.06 eV.", "Up to 8 eV, the mean ε₂ of the transitions between bands has local peaks of 12 at 1.9 eV and 13 at 3.4 eV. For light polarised in the direction in which the crystal conducts best, the ε₂ of the transitions between bands is already over 1 at 0.3 eV, the lowest energy that is looked at, so no onset is given. A clear window, in which it stays under 1 just above the plasmon, is looked for only where the plasmon lies under 5 eV.", "At 633 nm, by axis, ε is 2.6 + 27i nearly perpendicular to the bc plane, 8.3 + 4.8i along b and 12 + 3.6i at 8° from c. Depending on the polarisation, the reflectance runs from 28 to 57%, a contrast of 29 points.", "Between 0.5 and 5 eV, a small sphere of it in water absorbs with its most prominent peak at 0.75 eV, where its cross-section for each volume is 6.3 μm² per μm³ and ε is −2.1 + 5.0i for the polarisation that absorbs most. By 5 eV that cross-section has risen further, to 59. The sphere's plasmon needs ε₁ near −3.5 and a small ε₂.", "From 3.48 eV to 6.22 eV, ε₁ is negative for one polarisation and positive for another, and that is the widest of several such stretches. But to count as hyperbolic it has to be larger in size than ε₂ in both, and no such range is 0.05 eV wide. Within that stretch it comes nearest at 3.88 eV, where ε is −2.7 + 10i at 49° from c and 11 + 11i along b."]}, "run_times": {"this_property": ["r²SCAN single point with independent-particle optics (7 atoms, 360 k-points, 105 bands, k·p interpolation between the k-points): 88 s on 4 vCPUs (AMD EPYC)."]}}